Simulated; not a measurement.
{"formula": "LuCuSb2", "space_group": "P4/nmm", "property": "Seebeck coefficient against doping and temperature", "of": {"carriers": "electrons"}, "method": {"name": "Boltzmann equation at a constant relaxation time, on HSE06's bands with spin–orbit coupling, as our own script fitted them to its levels and r²SCAN's", "program": "The DFT code and BoltzTraP2 26.3.1", "known_error": "In our tests on five undoped semimetals at 300 K, it had the wrong sign in two, and missed the measured coefficients by 8 to 79 μV/K, while it gave another, Fe₂VAl, a false gap of about 1 eV. In later tests with the DFT code on ScAs and WSi₂, whose bands overlap by over 1 eV, it had the right signs, and missed their small coefficients by up to 7 μV/K. Our only test on a doped crystal whose bands overlap by over 0.1 eV in r²SCAN was Cu₃SbSe₄, which is really a semiconductor, and there it missed measured coefficients by up to 370 μV/K."}, "notes": ["Each mass is that of one parabolic band with as many electrons and the same conductivity or Seebeck coefficient. Those are of the electrons alone, and count the undoped crystal's own among them.", "The values without an axis are for grains of all orientations side by side.", "While one sign of carrier conducts, the coefficient depends on how the relaxation time changes with energy, and not on its length. The second set of values has scattering in proportion to the density of states, which in doped crystals missed measurements by more, nearly always falling short, and sometimes had the wrong sign. Among undoped semimetals it had the measured sign in CoSi, NbP, NbAs, TaAs and ScAs, but on r²SCAN's bands not in Fe₂VAl.", "Doping only moves the Fermi level in the static crystal's bands, which is crude at 10²¹ per cm³. Phonon drag and polarons are left out, and whether the crystal can be so doped or so heated isn't calculated."], "caution": "Some of these results are doubtful; see the notes after them.", "structure": {"origin_choice": 2, "cell": {"a": 4.222, "c": 9.873}, "sites": [["Lu", "2c", 0.25, 0.25, 0.2533], ["Cu", "2a", 0.75, 0.25, 0], ["Sb", "2b", 0.75, 0.25, 0.5], ["Sb", "2c", 0.25, 0.25, 0.8372]], "relaxed_in": "r²SCAN", "starting_structure": "a calculated one from the Materials Project"}, "values": {"seebeck_coefficient_microvolt_per_K": null}, "ground_state": {"method": "r²SCAN", "program": "dft", "energy_above_hull_meV_per_atom": 37, "magnetic_order": "none"}, "notes_on_the_results": {"notes": ["The fit to HSE06's levels misses by more than our check allows. The interpolation misses further points by about 20 meV, which is more than our check allows. So the figures are only a guide, and aren't counted as this crystal's values.", "The bands are r²SCAN's, corrected by a fit to HSE06's own levels at 60 k-points. Near the edges the fit misses a point that is left out of it by about 52 meV, on average.", "The bands have an overlap of 1.20 eV, against an overlap of 0.95 eV in r²SCAN with spin–orbit coupling. A narrow gap or an overlap can change much with the method, and these results with it. HSE06 was made self-consistent on a thin k-mesh, which can widen a narrow gap by about 0.05 eV.", "Within 0.3 eV of their bottom, the conduction bands have minima at a point near k = (0.46, 0, 0) (4 valleys), at a point near k = (0.43, 0.04, 0) (8 valleys, 0.01 eV higher) and at a point near k = (0.19, 0.19, 0.5) (4 valleys, 0.30 eV higher). Here k is in the reciprocal axes of the conventional cell. Near the conduction band's bottom the fit misses one of HSE06's own levels by 30 meV, so a valley there may be only the fit's, and the electrons' masses and coefficients may be well off. Valleys with a barrier of under 15 meV between them count as one.", "BoltzTraP2 interpolated the bands from 683 k-points that symmetry leaves distinct, and misses further points in and around the overlap by about 20 meV.", "If the real crystal has a gap, even HSE06 may leave it too narrow or closed, since the structure was relaxed without one, which can move the bonds that set it.", "The undoped crystal's own electrons and holes change the coefficient by 10 μV/K or more up to 10²¹ per cm³ at 300 K, up to 10²¹ at 600 K and up to 10²¹ at 900 K, and the second set's often at heavier doping and lower temperature too. Those values hang on the overlap, and on giving electrons and holes the same relaxation time.", "The undoped values hang on the overlap, and the coefficient above all on the assumption that electrons and holes have the same relaxation time. At 300 K the two sets disagree even in its sign, so the bands alone don't settle it.", "The highest power factor is sought among the dopings of 10¹⁷ to 10²¹ per cm³ that give the coefficient the carriers' own sign, and leave the Fermi level within 0.5 eV of the overlap. At 600 and 900 K it is still rising at one of those limits. At 300, 600 and 900 K its coefficient is under 100 μV/K in size, so the carriers' own conduction of heat would leave a poor thermoelectric."]}, "run_times": {"this_property": ["r²SCAN+SOC single point with band energies, 13 runs (8 atoms, 294 k-points): from 14 s (bands at 6 k-points) to 32 s (bands at 87 k-points) on 16 vCPUs (AMD EPYC), summing to 5.6 min.", "Gaussian-process model of a hybrid's correction to the bands, 5 runs: 1 to 2 s each on 4 vCPUs (Intel Xeon), summing to 7 s.", "HSE06+SOC single point with band energies, 4 runs (8 atoms, 18 k-points, light settings): from 60 s (bands at 12 k-points) to 93 s (bands at 18 k-points) on 16 vCPUs (AMD EPYC), summing to 4.6 min.", "BoltzTraP2, band interpolation and Boltzmann transport (8 atoms, 10 bands, 683 irreducible k-points): 19 s on 4 vCPUs (Intel Xeon).", "BoltzTraP2, band interpolation and search for valleys (8 atoms, 10 bands, 683 irreducible k-points): 15 s on 4 vCPUs (Intel Xeon).", "Together these used 2.8 vCPU-hours."]}}